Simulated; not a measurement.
{"formula": "K2ReI2Cl4", "space_group": "I4/mmm", "property": "magnetic ground state among collinear orders", "method": {"name": "r²SCAN+rVV10", "program": "dft", "known_error": "On insulators without a U in our tests, it told rightly whether a magnet has a net moment or is an antiferromagnet in 124 of 135, missed measured ordered moments by 0.4 μB on average, and gave an order to 9 of 22 that really have none. Its competing phases and elements may have used any of our builds. Put on one zero, their energies agreed within 0.13 meV per atom in nine of ten, but about one magnetic run in fifty ended in another state."}, "notes": ["The moments are spins alone, and a site's is that within a sphere whose radius is about 0.4 of its atom's shortest bond. That holds only a third to three quarters of a 4d or 5d ion's spin.", "The values with spin–orbit coupling rest on a further run, with no atom moved and the spins started along c. All the others leave it out.", "Without a U, the gap in r²SCAN+rVV10 of a compound with moments on an open d shell can be several times too narrow.", "With spin–orbit coupling a gap in r²SCAN+rVV10 is usually too narrow, so it needn't be nearer the real one than the gap without.", "The magnetic orders were compared without spin–orbit coupling, which is strong on Re, and can change which is lowest."], "caution": "Some of these results are doubtful; see the notes after them.", "values": {"magnetic_order": "antiferromagnetic", "kind_of_order_is_decided_in_this_method": true, "net_moment_μB_per_formula_unit": 0.0, "site_moments_μB": {"Re": [1.81, -1.81], "Cl": [0.06, -0.06]}, "with_spin_orbit": {"sizes_of_spin_moments_μB": {"Re": 1.77}}, "without_it_on_the_same_k_points": {"sizes_of_spin_moments_μB": {"Re": 1.81}}, "list_of_orders": [{"order": "the ground state's order (spins opposed in none of the Re–Re pairs at 7.22 Å and all at 7.34 Å)", "energy_meV_per_magnetic_atom": -21}, {"order": "spins opposed in all of the Re–Re pairs at 7.22 Å and half at 7.34 Å", "energy_meV_per_magnetic_atom": -15.1}, {"order": "spins opposed in half of the Re–Re pairs at 7.22 Å and half at 7.34 Å", "energy_meV_per_magnetic_atom": -13.2}, {"order": "parallel spins", "energy_meV_per_magnetic_atom": 0}]}, "structure": {"cell": {"a": 7.217, "c": 10.56}, "sites": [["K", "4d", 0, 0.5, 0.25], ["Re", "2a", 0, 0, 0], ["I", "4e", 0, 0, 0.2587], ["Cl", "8h", 0.2311, 0.2311, 0]], "relaxed_in": "r²SCAN+rVV10", "starting_structure": "a calculated one from the Alexandria database"}, "ground_state": {"method": "r²SCAN+rVV10", "program": "dft", "energy_above_hull_meV_per_atom": 30}, "notes_on_the_results": {"notes": ["By their coarse meshes of k-points, the list's energies can be several meV off.", "Spins are parallel out to 7.22 Å, and opposed in all of the Re–Re pairs at 7.34 Å and in none at 10.21 Å. The spins form alternating (001) layers, 5.3 Å apart. With its spins parallel, the net moment is 3.00 μB per formula unit, which counts the spin outside the spheres too.", "This is the lowest state found from five collinear starts. The list's distances and energies, per Re, are from rougher runs with fewer k-points, on the structure relaxed from parallel spins. With the full k-points, and relaxed only where that promised a gain, this state lies 21 meV per Re below parallel spins. Relaxing this order promised next to no gain, so its structure is the one to which the parallel start relaxed. The list leaves out the state without moments, which lies at +1288."]}}